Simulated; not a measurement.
{"material": "amorphous Si₀.₆Al₀.₄O₁.₈ on Si", "family": "amorphous insulators on silicon, germanium and other cubic channels", "design": {"channel": "Si", "host": "Si", "guest": "Al", "share": 0.4, "nitrogen": 0}, "what": "one periodic stack of amorphous Si₀.₆Al₀.₄O₁.₈ and Si(001), with two interfaces", "formula": "Al18O97Si115", "method": "A stack is periodic, with two abrupt interfaces on Si(001), and has no native oxide, interlayer, hydrogen or fixed charge. The insulator has just enough extra anions to take the electrons of the faces' cut bonds. The insulator was melted and quenched between the faces by the learned potential PET-MAD, with every mass set to 25 u, under restraints that keep the channel whole, its back bonds free of anions, the anions apart and the film unpolarised. Then r²SCAN relaxed it for up to about eight steps at one k-point, with the channel's inner planes held, and lined up the two sides by the potentials at their atoms. The insulator's edges are medians over 6 cells of the glass alone, which PET-MAD quenched and r²SCAN relaxed. They are from PBE0 with 1/ε∞ of exact exchange, in one snapshot of PET-MAD's zero-point and 300 K vibrations. The channel's edges are HSE06's at r²SCAN's lattice, with the valence edge raised as spin–orbit coupling raises r²SCAN's. The code is our DFT code, but for the channel's lattice and spin–orbit shift and the glass's ε∞, which are VASP's.", "check_against_measurements": {"summary": "This method failed its check, against internal photoemission from one group on 12 channels and photoemission from seven groups on silicon. Between channels, a change in the insulator's conduction edge over the channel's valence edge was 0.68 eV off (root mean square), where 0.5 was allowed and predicting no change gives 0.70. A change of insulator was 0.69 eV off for electrons, against 0.64, and 0.87 for holes, against 0.92. Without silica, both were about twice as far off as predicting no change. Against internal photoemission, the conduction edges of insulators other than silica lay 0.5 eV too low on silicon, on average, and 0.5 eV too high on germanium. Barriers for holes were 0.7 eV too high on average, and Al₂O₃'s and HfO₂'s on silicon 0.9 to 2.3 eV too high. Nine of the alloy channels weren't compared, SiGe among them. The channel's gap, which the barrier for electrons subtracts, is unchecked, as are the density, the permittivity and the bonds.", "properties": {}}, "caveats": ["The potential feels no long-range field, and it sets where the ions near the interface end up, and so the interface's dipole. Melting eight pairs again in r²SCAN moved their mean barriers by up to 0.7 eV, and the standard errors leave that out.", "A stack has a gap if r²SCAN gives it over 0.3 eV at its one k-point. The others are averaged in, and the mean is unsound if they are the majority.", "By our own rule, a cell is partly crystallised if its cations' strongest Bragg peak is over half a perfect crystal's. Glassy ones have 0.15 to 0.4 of it, and some lie between.", "The hybrid's gaps of these glasses can miss those of real films by about 2 eV either way. Silica's is 9.9 eV against a measured 8.9 (Afanas'ev and Stesmans, 2000)."], "against_photoemission": "This very pair wasn't compared. In the check's Si₀.₆Hf₀.₄O₂ on Si, the insulator's conduction edge over the channel's valence edge is 0.28 eV above one group's measured value, and the barrier for holes is 1.22 eV above one group's measured value. In the check's SiO₂ on Si, the insulator's conduction edge over the channel's valence edge is 0.11 eV below the median of 3 series of measurements (whose values span 0.2 eV), and the barrier for holes is 1.13 eV above the median of 5 series of measurements (whose values span 0.5 eV). This design may miss by another amount.", "this_stack": {"electron_barrier_ev": 1.87, "hole_barrier_ev": 5.723, "r2scan_gap_at_one_k_point_ev": 1.14}, "mean_of_all_stacks": {"electron_barrier_ev": 2.548, "hole_barrier_ev": 5.043, "percent_with_a_gap": 90.0}, "partly_crystallised": false, "strongest_bragg_peak_of_the_cations": 0.225, "mean_atom_of_the_channel_faces": {"bonds_to_insulator_anions": 2.062, "bonds_to_insulator_cations": 0.062, "bonds_along_the_face": 0.0, "share_with_under_four_bonds": 0.0}, "largest_force_left_ev_angstrom": 0.077, "quench_ps": 13.8, "structure_from_learned_potential": {"lattice_angstrom": [[10.88, 0.0, 0.0], [0.0, 10.88, 0.0], [0.0, 0.0, 31.451]], "sites_fractional": [["Si", 0.9917, 0.9775, 0.4393], ["Si", 0.2952, 0.2643, 0.4372], ["Si", 0.972, 0.4719, 0.4322], ["Si", 0.2823, 0.7629, 0.4344], ["Si", 0.4804, 0.9737, 0.4269], ["Si", 0.7637, 0.2725, 0.4295], ["Si", 0.4909, 0.483, 0.4284], ["Si", 0.7822, 0.77, 0.4381], ["Si", 0.13, 0.3655, 0.3953], ["Si", 0.3775, 0.1234, 0.3873], ["Si", 0.1288, 0.8705, 0.3936], ["Si", 0.3787, 0.6244, 0.388], ["Si", 0.6293, 0.3774, 0.3849], ["Si", 0.8799, 0.1195, 0.3937], ["Si", 0.6342, 0.8674, 0.391], ["Si", 0.8753, 0.6235, 0.3906], ["Si", 0.0031, 0.2465, 0.3488], ["Si", 0.2457, 0.9985, 0.3469], ["Si", 0.0027, 0.7499, 0.3478], ["Si", 0.2465, 0.4969, 0.348], ["Si", 0.5015, 0.2493, 0.3446], ["Si", 0.7523, 0.0008, 0.3477], ["Si", 0.5047, 0.7493, 0.346], ["Si", 0.752, 0.5061, 0.3447], ["Si", 0.125, 0.125, 0.3027], ["Si", 0.375, 0.375, 0.3027], ["Si", 0.125, 0.625, 0.3027], ["Si", 0.375, 0.875, 0.3027], ["Si", 0.625, 0.125, 0.3027], ["Si", 0.875, 0.375, 0.3027], ["Si", 0.625, 0.625, 0.3027], ["Si", 0.875, 0.875, 0.3027], ["Si", 0.0, 0.0, 0.2594], ["Si", 0.25, 0.25, 0.2594], ["Si", 0.0, 0.5, 0.2594], ["Si", 0.25, 0.75, 0.2594], ["Si", 0.5, 0.0, 0.2594], ["Si", 0.75, 0.25, 0.2594], ["Si", 0.5, 0.5, 0.2594], ["Si", 0.75, 0.75, 0.2594], ["Si", 0.125, 0.375, 0.2162], ["Si", 0.375, 0.125, 0.2162], ["Si", 0.125, 0.875, 0.2162], ["Si", 0.375, 0.625, 0.2162], ["Si", 0.625, 0.375, 0.2162], ["Si", 0.875, 0.125, 0.2162], ["Si", 0.625, 0.875, 0.2162], ["Si", 0.875, 0.625, 0.2162], ["Si", 0.0, 0.25, 0.173], ["Si", 0.25, 0.0, 0.173], ["Si", 0.0, 0.75, 0.173], ["Si", 0.25, 0.5, 0.173], ["Si", 0.5, 0.25, 0.173], ["Si", 0.75, 0.0, 0.173], ["Si", 0.5, 0.75, 0.173], ["Si", 0.75, 0.5, 0.173], ["Si", 0.125, 0.125, 0.1297], ["Si", 0.375, 0.375, 0.1297], ["Si", 0.125, 0.625, 0.1297], ["Si", 0.375, 0.875, 0.1297], ["Si", 0.625, 0.125, 0.1297], ["Si", 0.875, 0.375, 0.1297], ["Si", 0.625, 0.625, 0.1297], ["Si", 0.875, 0.875, 0.1297], ["Si", 0.9922, 0.0076, 0.0888], ["Si", 0.2409, 0.2603, 0.0879], ["Si", 0.999, 0.5034, 0.0844], ["Si", 0.2471, 0.7483, 0.0865], ["Si", 0.497, 0.0057, 0.0873], ["Si", 0.7482, 0.253, 0.0851], ["Si", 0.4968, 0.502, 0.085], ["Si", 0.7473, 0.7566, 0.0853], ["Si", 0.1217, 0.3797, 0.0391], ["Si", 0.3712, 0.1384, 0.0487], ["Si", 0.1155, 0.8773, 0.0492], ["Si", 0.3602, 0.6209, 0.0403], ["Si", 0.6269, 0.3811, 0.0407], ["Si", 0.8619, 0.1168, 0.0432], ["Si", 0.6197, 0.8893, 0.0419], ["Si", 0.8814, 0.6376, 0.0419], ["Si", 0.0131, 0.2218, 0.0046], ["Si", 0.238, 0.0113, 0.0127], ["Si", 0.977, 0.7926, 0.9997], ["Si", 0.2611, 0.4796, 0.991], ["Si", 0.4698, 0.2755, 0.003], ["Si", 0.7424, 0.972, 0.9856], ["Si", 0.5106, 0.7336, 0.0056], ["Si", 0.7346, 0.5381, 0.0015], ["Al", 0.5881, 0.3557, 0.781], ["O", 0.011, 0.424, 0.5571], ["O", 0.0755, 0.7806, 0.7997], ["O", 0.4492, 0.9586, 0.9046], ["O", 0.1885, 0.5374, 0.5448], ["Si", 0.089, 0.1184, 0.9374], ["O", 0.8707, 0.4857, 0.6958], ["O", 0.7367, 0.7229, 0.4849], ["O", 0.4571, 0.4558, 0.796], ["O", 0.7388, 0.0433, 0.5126], ["O", 0.6689, 0.9034, 0.9447], ["Al", 0.2718, 0.4205, 0.6712], ["Si", 0.9882, 0.5501, 0.7184], ["O", 0.7416, 0.066, 0.6843], ["O", 0.1774, 0.8305, 0.7299], ["O", 0.9474, 0.1487, 0.5557], ["O", 0.532, 0.8505, 0.6161], ["O", 0.7765, 0.5315, 0.9512], ["Si", 0.4583, 0.9346, 0.8007], ["O", 0.5076, 0.3941, 0.5428], ["Si", 0.5523, 0.1682, 0.847], ["O", 0.9161, 0.3506, 0.819], ["O", 0.0854, 0.2208, 0.7731], ["O", 0.0333, 0.456, 0.756], ["O", 0.3539, 0.6397, 0.8895], ["O", 0.3894, 0.3815, 0.4441], ["O", 0.4311, 0.8103, 0.7068], ["Si", 0.6469, 0.19, 0.9364], ["O", 0.053, 0.0258, 0.4829], ["O", 0.2803, 0.7061, 0.6512], ["Al", 0.7366, 0.1971, 0.6527], ["Si", 0.5226, 0.5357, 0.5232], ["O", 0.8974, 0.2305, 0.6404], ["O", 0.0979, 0.7233, 0.5314], ["Si", 0.7454, 0.6931, 0.5352], ["O", 0.8664, 0.8895, 0.9892], ["O", 0.2958, 0.7783, 0.5662], ["O", 0.5189, 0.1943, 0.963], ["O", 0.4661, 0.1152, 0.6801], ["O", 0.4164, 0.229, 0.8483], ["O", 0.7312, 0.4857, 0.8658], ["Al", 0.2333, 0.7801, 0.783], ["O", 0.2607, 0.4294, 0.8676], ["O", 0.8864, 0.6551, 0.5492], ["O", 0.1961, 0.8695, 0.897], ["Si", 0.2578, 0.674, 0.5311], ["Al", 0.8255, 0.0353, 0.5578], ["O", 0.9084, 0.6159, 0.8234], ["Al", 0.3859, 0.2717, 0.5274], ["O", 0.5354, 0.1792, 0.5343], ["O", 0.2181, 0.1207, 0.9142], ["O", 0.5524, 0.5304, 0.4727], ["Si", 0.0147, 0.7007, 0.8412], ["O", 0.2894, 0.6303, 0.7812], ["Al", 0.0557, 0.2266, 0.6558], ["O", 0.5322, 0.0295, 0.8282], ["O", 0.5862, 0.2291, 0.6197], ["Si", 0.4892, 0.6512, 0.9078], ["O", 0.7161, 0.8109, 0.5648], ["O", 0.3029, 0.2094, 0.4849], ["Si", 0.6944, 0.467, 0.9139], ["O", 0.68, 0.8596, 0.7207], ["Si", 0.4453, 0.14, 0.7294], ["O", 0.2128, 0.527, 0.9441], ["Si", 0.9761, 0.3242, 0.7741], ["O", 0.7218, 0.4403, 0.765], ["O", 0.9465, 0.9213, 0.5593], ["Si", 0.1611, 0.4096, 0.5763], ["O", 0.7703, 0.3132, 0.5725], ["O", 0.7445, 0.1106, 0.964], ["O", 0.0925, 0.3075, 0.6105], ["O", 0.2639, 0.3709, 0.7776], ["O", 0.3849, 0.3306, 0.6512], ["Al", 0.0256, 0.568, 0.5266], ["O", 0.3017, 0.9461, 0.9731], ["Si", 0.6753, 0.8833, 0.608], ["Al", 0.348, 0.3589, 0.8306], ["O", 0.6936, 0.3209, 0.6871], ["O", 0.674, 0.2355, 0.4695], ["O", 0.1429, 0.0948, 0.6536], ["Si", 0.4485, 0.2052, 0.6391], ["O", 0.8808, 0.2785, 0.7378], ["O", 0.9467, 0.6789, 0.7355], ["Si", 0.1528, 0.6304, 0.641], ["O", 0.1252, 0.1073, 0.9918], ["O", 0.7697, 0.8468, 0.647], ["Si", 0.0561, 0.8598, 0.9118], ["O", 0.5339, 0.8143, 0.7841], ["Al", 0.3786, 0.8115, 0.6097], ["O", 0.0146, 0.542, 0.4738], ["Al", 0.8255, 0.4812, 0.8223], ["O", 0.0084, 0.9998, 0.9244], ["Si", 0.7857, 0.9277, 0.6911], ["O", 0.0504, 0.7078, 0.6177], ["O", 0.6957, 0.3272, 0.9302], ["O", 0.553, 0.5234, 0.9187], ["O", 0.348, 0.4947, 0.7132], ["Si", 0.2027, 0.2614, 0.7457], ["O", 0.7163, 0.0264, 0.5986], ["O", 0.5314, 0.034, 0.4704], ["Al", 0.9945, 0.772, 0.5697], ["O", 0.3617, 0.1293, 0.6069], ["Al", 0.0126, 0.8183, 0.7424], ["O", 0.2702, 0.3239, 0.5596], ["O", 0.6464, 0.5871, 0.5462], ["O", 0.2955, 0.9262, 0.6411], ["O", 0.2095, 0.4975, 0.6227], ["Al", 0.6185, 0.2913, 0.5676], ["O", 0.2993, 0.1506, 0.7414], ["O", 0.5128, 0.2551, 0.7478], ["O", 0.6214, 0.6357, 0.0013], ["O", 0.6213, 0.1329, 0.8907], ["O", 0.2608, 0.6976, 0.4793], ["O", 0.3697, 0.3765, 0.9848], ["Al", 0.9275, 0.2928, 0.5829], ["O", 0.9165, 0.918, 0.7158], ["O", 0.1613, 0.312, 0.6977], ["O", 0.8873, 0.8719, 0.4494], ["Si", 0.2306, 0.5534, 0.8926], ["O", 0.3802, 0.8738, 0.4434], ["O", 0.6379, 0.2627, 0.8217], ["O", 0.1202, 0.6241, 0.8679], ["Al", 0.2837, 0.832, 0.6877], ["Al", 0.2969, 0.9771, 0.9183], ["O", 0.0048, 0.2368, 0.951], ["O", 0.8677, 0.3695, 0.4465], ["O", 0.3183, 0.8985, 0.8063], ["Si", 0.3425, 0.5046, 0.7632], ["Si", 0.2363, 0.0504, 0.6169], ["O", 0.1793, 0.0241, 0.5714], ["Si", 0.5514, 0.8652, 0.9186], ["O", 0.9686, 0.8055, 0.8744], ["O", 0.4024, 0.6091, 0.5339], ["Si", 0.5421, 0.8583, 0.7344], ["O", 0.4842, 0.0031, 0.7504], ["O", 0.1062, 0.5714, 0.6864], ["O", 0.4802, 0.7511, 0.9513], ["Si", 0.6238, 0.1182, 0.4963], ["Al", 0.0556, 0.0354, 0.5379], ["O", 0.0434, 0.7706, 0.9538], ["Si", 0.7857, 0.3825, 0.7191], ["O", 0.5718, 0.7548, 0.8834]]}, "structure_after_r2scan": {"lattice_angstrom": [[10.88, 0.0, 0.0], [0.0, 10.88, 0.0], [0.0, 0.0, 31.451]], "sites_fractional": [["Si", 0.9961, 0.9745, 0.4377], ["Si", 0.2992, 0.2626, 0.4351], ["Si", 0.9753, 0.4676, 0.4301], ["Si", 0.2874, 0.76, 0.4331], ["Si", 0.4846, 0.9709, 0.426], ["Si", 0.7675, 0.2689, 0.4281], ["Si", 0.4953, 0.4797, 0.4259], ["Si", 0.7865, 0.7673, 0.4366], ["Si", 0.1326, 0.3621, 0.3943], ["Si", 0.3815, 0.1209, 0.3868], ["Si", 0.1321, 0.8669, 0.3932], ["Si", 0.3825, 0.6228, 0.387], ["Si", 0.6326, 0.3728, 0.3838], ["Si", 0.8836, 0.117, 0.3933], ["Si", 0.6372, 0.8645, 0.3906], ["Si", 0.878, 0.6207, 0.39], ["Si", 0.0032, 0.2462, 0.3479], ["Si", 0.247, 0.9975, 0.3466], ["Si", 0.003, 0.7497, 0.3472], ["Si", 0.2475, 0.4962, 0.3475], ["Si", 0.5016, 0.2485, 0.3438], ["Si", 0.7532, 0.0004, 0.3474], ["Si", 0.5057, 0.7499, 0.3452], ["Si", 0.7525, 0.5056, 0.3441], ["Si", 0.125, 0.125, 0.3027], ["Si", 0.375, 0.375, 0.3027], ["Si", 0.125, 0.625, 0.3027], ["Si", 0.375, 0.875, 0.3027], ["Si", 0.625, 0.125, 0.3027], ["Si", 0.875, 0.375, 0.3027], ["Si", 0.625, 0.625, 0.3027], ["Si", 0.875, 0.875, 0.3027], ["Si", 0.0, 0.0, 0.2594], ["Si", 0.25, 0.25, 0.2594], ["Si", 0.0, 0.5, 0.2594], ["Si", 0.25, 0.75, 0.2594], ["Si", 0.5, 0.0, 0.2594], ["Si", 0.75, 0.25, 0.2594], ["Si", 0.5, 0.5, 0.2594], ["Si", 0.75, 0.75, 0.2594], ["Si", 0.125, 0.375, 0.2162], ["Si", 0.375, 0.125, 0.2162], ["Si", 0.125, 0.875, 0.2162], ["Si", 0.375, 0.625, 0.2162], ["Si", 0.625, 0.375, 0.2162], ["Si", 0.875, 0.125, 0.2162], ["Si", 0.625, 0.875, 0.2162], ["Si", 0.875, 0.625, 0.2162], ["Si", 0.0, 0.25, 0.173], ["Si", 0.25, 0.0, 0.173], ["Si", 0.0, 0.75, 0.173], ["Si", 0.25, 0.5, 0.173], ["Si", 0.5, 0.25, 0.173], ["Si", 0.75, 0.0, 0.173], ["Si", 0.5, 0.75, 0.173], ["Si", 0.75, 0.5, 0.173], ["Si", 0.125, 0.125, 0.1297], ["Si", 0.375, 0.375, 0.1297], ["Si", 0.125, 0.625, 0.1297], ["Si", 0.375, 0.875, 0.1297], ["Si", 0.625, 0.125, 0.1297], ["Si", 0.875, 0.375, 0.1297], ["Si", 0.625, 0.625, 0.1297], ["Si", 0.875, 0.875, 0.1297], ["Si", 0.9928, 0.0072, 0.0887], ["Si", 0.2398, 0.2604, 0.0877], ["Si", 0.9982, 0.504, 0.0845], ["Si", 0.2455, 0.7486, 0.0861], ["Si", 0.4953, 0.0063, 0.0873], ["Si", 0.7478, 0.252, 0.0851], ["Si", 0.4959, 0.5018, 0.0848], ["Si", 0.7458, 0.757, 0.0852], ["Si", 0.1178, 0.3782, 0.0384], ["Si", 0.3673, 0.1365, 0.0481], ["Si", 0.1118, 0.8753, 0.0479], ["Si", 0.3578, 0.619, 0.0398], ["Si", 0.6241, 0.3786, 0.0403], ["Si", 0.8583, 0.1127, 0.0429], ["Si", 0.6153, 0.8873, 0.0419], ["Si", 0.8788, 0.6363, 0.0414], ["Si", 0.0065, 0.2206, 0.004], ["Si", 0.2327, 0.011, 0.0115], ["Si", 0.9698, 0.7924, 0.9986], ["Si", 0.2597, 0.4765, 0.9914], ["Si", 0.4657, 0.2743, 0.0027], ["Si", 0.7401, 0.9779, 0.9887], ["Si", 0.5098, 0.7299, 0.0058], ["Si", 0.7317, 0.5356, 0.0013], ["Al", 0.5915, 0.3479, 0.7832], ["O", 0.0237, 0.4132, 0.5552], ["O", 0.0797, 0.7753, 0.7993], ["O", 0.4379, 0.9571, 0.9019], ["O", 0.202, 0.5232, 0.541], ["Si", 0.0791, 0.1172, 0.9365], ["O", 0.8734, 0.48, 0.6971], ["O", 0.7435, 0.7205, 0.4842], ["O", 0.4591, 0.4467, 0.7966], ["O", 0.7493, 0.0376, 0.5118], ["O", 0.6547, 0.9137, 0.9471], ["Al", 0.2764, 0.4118, 0.6706], ["Si", 0.9979, 0.539, 0.7164], ["O", 0.7555, 0.0626, 0.6826], ["O", 0.1898, 0.8248, 0.7309], ["O", 0.9589, 0.1381, 0.5562], ["O", 0.5422, 0.8384, 0.6155], ["O", 0.7774, 0.5214, 0.9513], ["Si", 0.466, 0.9238, 0.802], ["O", 0.5189, 0.3847, 0.5401], ["Si", 0.5538, 0.1592, 0.8479], ["O", 0.9241, 0.3483, 0.819], ["O", 0.0886, 0.2121, 0.7722], ["O", 0.0416, 0.4461, 0.7543], ["O", 0.3526, 0.6384, 0.8888], ["O", 0.3903, 0.3823, 0.4417], ["O", 0.4443, 0.7996, 0.7054], ["Si", 0.6421, 0.1875, 0.9367], ["O", 0.0585, 0.0203, 0.4818], ["O", 0.2874, 0.6951, 0.6522], ["Al", 0.7471, 0.1955, 0.6523], ["Si", 0.5343, 0.5264, 0.5207], ["O", 0.9077, 0.2273, 0.6396], ["O", 0.1103, 0.7106, 0.5308], ["Si", 0.7567, 0.6827, 0.5336], ["O", 0.8574, 0.8834, 0.9855], ["O", 0.3053, 0.762, 0.5672], ["O", 0.5138, 0.1921, 0.9626], ["O", 0.4788, 0.1085, 0.6809], ["O", 0.4161, 0.2169, 0.8464], ["O", 0.7353, 0.4866, 0.8656], ["Al", 0.2389, 0.7716, 0.7846], ["O", 0.2627, 0.4265, 0.8673], ["O", 0.8982, 0.6437, 0.5465], ["O", 0.1872, 0.8689, 0.8949], ["Si", 0.2703, 0.663, 0.5297], ["Al", 0.8363, 0.0247, 0.5569], ["O", 0.9128, 0.6114, 0.8202], ["Al", 0.3969, 0.2631, 0.5254], ["O", 0.5446, 0.1696, 0.5338], ["O", 0.2058, 0.1207, 0.9116], ["O", 0.5613, 0.5241, 0.4701], ["Si", 0.0158, 0.696, 0.8408], ["O", 0.2927, 0.6213, 0.7811], ["Al", 0.0658, 0.2178, 0.6542], ["O", 0.5428, 0.022, 0.8269], ["O", 0.5952, 0.2223, 0.6191], ["Si", 0.4868, 0.6555, 0.9079], ["O", 0.73, 0.7948, 0.5661], ["O", 0.3113, 0.2067, 0.483], ["Si", 0.6924, 0.466, 0.9133], ["O", 0.6882, 0.8623, 0.7218], ["Si", 0.4524, 0.132, 0.7301], ["O", 0.2111, 0.524, 0.9439], ["Si", 0.9815, 0.3177, 0.7741], ["O", 0.7233, 0.4331, 0.7657], ["O", 0.9581, 0.9106, 0.5578], ["Si", 0.1748, 0.3996, 0.5744], ["O", 0.7801, 0.3032, 0.5722], ["O", 0.7434, 0.1142, 0.9639], ["O", 0.104, 0.3019, 0.6099], ["O", 0.2666, 0.3616, 0.7779], ["O", 0.3912, 0.3204, 0.6517], ["Al", 0.0379, 0.5568, 0.5243], ["O", 0.2943, 0.9494, 0.9708], ["Si", 0.6861, 0.8715, 0.608], ["Al", 0.349, 0.3505, 0.8317], ["O", 0.6997, 0.3156, 0.6868], ["O", 0.6791, 0.2285, 0.4683], ["O", 0.1501, 0.0844, 0.6514], ["Si", 0.4582, 0.1967, 0.6395], ["O", 0.8825, 0.2725, 0.739], ["O", 0.969, 0.6733, 0.7305], ["Si", 0.1629, 0.6188, 0.6391], ["O", 0.118, 0.1056, 0.9904], ["O", 0.7777, 0.8391, 0.6482], ["Si", 0.0482, 0.8581, 0.9108], ["O", 0.5415, 0.8056, 0.7838], ["Al", 0.389, 0.7992, 0.61], ["O", 0.0228, 0.5358, 0.4716], ["Al", 0.8309, 0.4767, 0.8232], ["O", 0.9994, 0.9976, 0.9231], ["Si", 0.7953, 0.9241, 0.6913], ["O", 0.0598, 0.6964, 0.6162], ["O", 0.6837, 0.3243, 0.9257], ["O", 0.5536, 0.5278, 0.9165], ["O", 0.351, 0.4841, 0.7136], ["Si", 0.2073, 0.2526, 0.7455], ["O", 0.7258, 0.0131, 0.5971], ["O", 0.5395, 0.0257, 0.4699], ["Al", 0.0048, 0.7606, 0.5679], ["O", 0.373, 0.1169, 0.6078], ["Al", 0.0239, 0.8136, 0.7425], ["O", 0.2841, 0.311, 0.5597], ["O", 0.6595, 0.5743, 0.5435], ["O", 0.3039, 0.9142, 0.6408], ["O", 0.2255, 0.4902, 0.6197], ["Al", 0.6279, 0.2823, 0.5665], ["O", 0.3057, 0.1438, 0.741], ["O", 0.5217, 0.2448, 0.7494], ["O", 0.6212, 0.6355, 0.9962], ["O", 0.6162, 0.1221, 0.8921], ["O", 0.273, 0.6925, 0.4784], ["O", 0.3681, 0.3745, 0.9824], ["Al", 0.9382, 0.2846, 0.5816], ["O", 0.9254, 0.9127, 0.7165], ["O", 0.1678, 0.3, 0.6969], ["O", 0.8904, 0.8703, 0.448], ["Si", 0.2312, 0.55, 0.8929], ["O", 0.3806, 0.8747, 0.4423], ["O", 0.6406, 0.2568, 0.8242], ["O", 0.1203, 0.6183, 0.8671], ["Al", 0.2947, 0.8214, 0.6883], ["Al", 0.2866, 0.9783, 0.9163], ["O", 0.995, 0.2352, 0.9502], ["O", 0.8685, 0.3686, 0.4455], ["O", 0.3266, 0.887, 0.808], ["Si", 0.3451, 0.4948, 0.7636], ["Si", 0.2467, 0.0386, 0.616], ["O", 0.1921, 0.0122, 0.57], ["Si", 0.5424, 0.871, 0.9197], ["O", 0.9638, 0.8, 0.8729], ["O", 0.4152, 0.6003, 0.5322], ["Si", 0.55, 0.8526, 0.7345], ["O", 0.4851, 0.9931, 0.7506], ["O", 0.1137, 0.5461, 0.6822], ["O", 0.4719, 0.7531, 0.9515], ["Si", 0.6328, 0.11, 0.4953], ["Al", 0.0667, 0.0262, 0.5368], ["O", 0.0368, 0.7685, 0.9526], ["Si", 0.7883, 0.3766, 0.7202], ["O", 0.5676, 0.7614, 0.884]]}, "definitions": "The barrier for holes is the channel's valence edge less the insulator's, and that for electrons is the insulator's conduction edge less the channel's. By our own rule, the glass's valence edge passes over one filled level for every 20 anions, which in oxides usually puts it 0.2 to 0.7 eV under the highest, and with nitrogen can put it further. Its conduction edge passes over up to as many empty levels that are spread over fewer than ten atoms.", "run_times": ["r²SCAN and HSE06 on the channel's crystal in our DFT code (8 atoms): 26 s on 16 vCPUs (Intel Xeon).", "melt, quench and vibrations of the glass with PET-MAD, 6 runs (112 atoms): 2,626 to 3,510 s each on 4 vCPUs (AMD EPYC).", "r²SCAN relaxation of the glass in our DFT code, 6 runs (112 atoms): 91 to 248 s each on 16 vCPUs (AMD EPYC, Intel Xeon).", "levels of the glass in our DFT code, once with HSE06 and twice with dielectric-dependent PBE0, 6 runs (112 atoms): 170 to 353 s each on 16 vCPUs (AMD EPYC, Intel Xeon).", "melt and quench of the insulator on the channel with PET-MAD, 10 runs (230 atoms): 615 to 1,638 s each on 16 vCPUs (AMD EPYC, Intel Xeon).", "r²SCAN relaxation of the stack in our DFT code, 10 runs (230 atoms): 95 to 227 s each on 16 vCPUs (AMD EPYC, Intel Xeon)."]}